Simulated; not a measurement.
{"formula": "Sb2Te", "space_group": "P-3m1", "property": "dilute substitutional solute", "of": {"solute": "Ge"}, "method": {"name": "r²SCAN+rVV10 supercell, relaxed in a fixed cell and corrected for its strain", "program": "dft", "known_error": "In pure non-magnetic metals, plain r²SCAN missed 22 measured heats of solution by 0.13 eV on average and up to 0.5, 32 changes of volume by 0.6 Å³ and up to 3.8, with transition metals' the worst, and 18 bindings with a vacancy by 0.07 eV and up to 0.2, and all three heats at saturation were 0.3 to 0.7 eV too high; no compound was checked."}, "notes": ["One atom of Ge took the place of one of Sb or Te in a supercell of 63 atoms that repeats every 11.4 Å, and the atoms were relaxed in the fixed cell. Each of five unlike sites was calculated.", "An element's sites are numbered in the order in which the structure lists them.", "The values leave out spin–orbit coupling."], "caution": "Some of these results are doubtful; see the notes after them.", "values": {"replaces": "Sb", "site": ["Sb", "2d", "1/3", "2/3", 0.11], "heat_of_solution_from_its_element_eV": -0.11, "chemical_potential_of_the_replaced_atom_for_that_heat_from_its_element_eV": 0.0, "heat_of_solution_at_saturation_eV": -0.11, "change_of_volume_Å3_per_solute_atom": -10.1}, "structure": {"cell": {"a": 4.31, "c": 17.787}, "sites": [["Sb", "2c", 0, 0, 0.3489], ["Sb", "2d", "1/3", "2/3", 0.11], ["Sb", "2d", "1/3", "2/3", 0.4343], ["Te", "1a", 0, 0, 0], ["Te", "2d", "1/3", "2/3", 0.7948]], "relaxed_in": "r²SCAN+rVV10", "starting_structure": "a calculated one from the Materials Project"}, "ground_state": {"method": "r²SCAN+rVV10", "program": "dft", "energy_above_hull_meV_per_atom": 6, "magnetic_order": "none"}, "notes_on_the_results": {"notes": ["Its heat of solution on Sb2 is −0.11 eV, counted from Ge (space group Fd-3m), so dissolving it gives off heat. That is for the growth of the host that favours the solute most, with a chemical potential, counted from the element at 0 K, of 0.00 eV for Sb, in equilibrium with elemental Sb. The heat would be 0.39 eV on Sb3, 0.41 eV on Sb1, 0.45 eV on Te2 and 0.65 eV on Te1, in the growth that favours each. None of the compounds of Ge that were calculated would form first in that growth, so the heat at saturation is the same. With little or no cost even then, it may dissolve far beyond the dilute limit, or form a compound that isn't listed.", "With the Ge on Sb2, relaxing moves the nearest atoms: 6 Te by 0.08 Å inwards on average. The Ge ends 0.02 Å off the site, and as nearest neighbours has 6 Te at 2.88 to 3.14 Å. By the cell's stress and the host's bulk modulus, each atom of Ge would shrink the crystal by 10.1 Å³, or 32% of a mean atom's volume. The solute is set against the supercell relaxed without it, which lies 0.02 eV above the undistorted crystal. This state has no moments, and no run started with one on the solute.", "On Sb3 the Ge would change the volume by −10.3 Å³, and has 6 Sb at 2.77 to 3.32 Å. On Sb1 it would change the volume by −10.3 Å³, and has 3 Sb at 2.77 Å. On Te2 it would change the volume by −15.6 Å³, and has 6 Sb at 2.78 to 3.32 Å. On Te1 it would change the volume by −17.5 Å³, and has 6 Sb at 2.89 Å.", "No site between the atoms was calculated. Each cell was relaxed again after the Ge had been pushed 0.3 Å off its place, so that no symmetry could hold it. That gained no more than 0.02 eV. A lower form may still have been missed. Zero-point motion and the entropy of vibrations are left out.", "Only the neutral solute was calculated. The host's bands only touch or overlap slightly, so the real crystal may have a gap, and a charged solute may then cost less.", "The remaining notes are on the crystal's structure and ground state.", "The ground state's bands, in r²SCAN+rVV10, touch or overlap only slightly, and that functional can close a real gap."]}, "run_times": {"this_property": ["Choice of a supercell: 4 s on 16 vCPUs (Intel Xeon).", "r²SCAN+rVV10 single point, 3 runs (9 atoms, 168 k-points): 12 to 13 s each on 4 vCPUs (AMD EPYC), summing to 38 s.", "r²SCAN+rVV10 single point, 15 runs (63 atoms): from 39 s to 81 s (both of those: 9 k-points, spin-polarised) on 16 vCPUs (AMD EPYC), summing to 14 min.", "r²SCAN+rVV10 relaxation in a fixed cell, 15 runs (63 atoms, 9 k-points): from 34 s (6 steps) to 2.5 min (9 steps) on 16 vCPUs (AMD EPYC), summing to 18 min.", "Together these used 8.7 vCPU-hours.", "Its runs, timed or not, include those on the perfect crystal, but not any shared ones behind its elements' energies and its competing phases."]}}